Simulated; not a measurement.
{"formula": "Li2CuZnF8", "space_group": "Cmmm", "property": "relaxed structure and formation energy", "method": {"name": "r²SCAN", "program": "dft", "known_error": "On oxides and halides in our tests, it missed measured formation enthalpies by 0.07 eV per atom and volumes by 1% on average. Its competing phases and elements may have used any of our builds. Put on one zero, their energies agreed within 0.13 meV per atom in nine of ten, but about one magnetic run in fifty ended in another state."}, "notes": ["A learned potential took the relaxation's first steps, and DFT finished it. No distortion of lower symmetry was looked for, except any that an order of spins or orbitals brings, so the crystal may be unstable against one.", "The hull is built from a list of measured and predicted phases of these elements, in the same method. Most of those were relaxed by a learned potential and then loosely by DFT, which in a few left the potential's cell as it was.", "In our tests the cohesive energies of 22 transition metals missed by 0.4 eV per atom on average, and a compound carries its elements' errors in proportion.", "The states at the Fermi level are averaged over about 0.1 eV.", "A label such as F1 counts that element's sites, in the structure's order.", "The formation energy is relative to bcc Li, fcc Cu, hcp Zn and F₂ molecules.", "Our list of phases has no other structure of this formula, so none was compared.", "Without a U, r²SCAN can turn an insulating oxide or halide with moments into a metal.", "r²SCAN can give a metal moments that are too large, or that the real one lacks, and can choose the wrong order."], "caution": "Some of these results are doubtful; see the notes after them.", "structure": {"cell": {"a": 6.181, "b": 6.643, "c": 6.052}, "sites": [["Li", "4k", 0, 0, 0.2484], ["Cu", "2b", 0.5, 0, 0], ["Zn", "2c", 0.5, 0, 0.5], ["F", "4g", 0.205, 0, 0], ["F", "4h", 0.1989, 0, 0.5], ["F", "8n", 0, 0.3114, 0.2346]], "relaxed_in": "r²SCAN", "before_relaxation": {"source": "a calculated one from the Alexandria database", "space_group": "Cmmm", "cell": {"a": 6.299, "b": 6.794, "c": 6.207}, "sites": [["Li", "4k", 0, 0, 0.2518], ["Cu", "2b", 0.5, 0, 0], ["Zn", "2c", 0.5, 0, 0.5], ["F", "4g", 0.2074, 0, 0], ["F", "4h", 0.1976, 0, 0.5], ["F", "8n", 0, 0.312, 0.2335]]}}, "values": {"formation_energy_eV_per_atom": -2.261, "energy_above_hull_meV_per_atom": 29, "cohesive_energy_eV_per_atom": 3.56, "band_gap_eV": 0.0, "states_at_fermi_level_per_eV_per_atom": 0.22, "unenhanced_sommerfeld_coefficient_mJ_per_K2_per_mol_of_atoms": 0.52, "density_g_per_cm3": 3.94, "volume_Å3_per_atom": 10.35, "magnetic_order": "ferromagnetic", "kind_of_order_is_decided_in_this_method": false, "net_moment_μB_per_formula_unit": 2.26, "dimensions_of_bonding": 3, "is_polar": false, "nearest_neighbours_Å": {"Cu–F": 1.82, "Zn–F": 1.86, "Li–F": 1.96}, "neighbours": {"Li": "6 F (2 at 1.96, 2 at 1.97 and 2 at 2.07 Å) [LiF₆ octahedron, angles 78 to 101°]", "Cu": "6 F (2 at 1.82 and 4 at 1.89 Å) [CuF₆ octahedron, angles 83 to 97°]", "Zn": "6 F (2 at 1.86 and 4 at 2.04 Å) [ZnF₆ octahedron, angles 76 to 104°]", "F1": "1 Cu at 1.82 Å and 2 Li at 1.97 Å", "F2": "1 Zn at 1.86 Å and 2 Li at 1.96 Å", "F3": "1 Cu at 1.89 Å, 1 Zn at 2.04 Å and 1 Li at 2.07 Å"}, "shortest_distances_of_other_pairs_Å": {"Li–Li": 3.01, "Cu–Zn": 3.03, "Li–Cu": 3.44, "Li–Zn": 3.45}, "lowest_mixture_of_other_formulas": [{"formula": "Li3CuF6", "space_group": "R3", "share_of_atoms": 0.417, "formation_energy_eV_per_atom": -2.603, "structure_is_from": "our own calculations"}, {"formula": "LiCuZnF6", "space_group": "P4_2nm", "share_of_atoms": 0.375, "formation_energy_eV_per_atom": -2.34, "structure_is_from": "Alexandria"}, {"formula": "ZnF2", "space_group": "P4_2/mnm", "share_of_atoms": 0.125, "formation_energy_eV_per_atom": -2.591, "structure_is_from": "the Materials Project"}, {"formula": "F2", "space_group": "C2/c", "share_of_atoms": 0.083, "formation_energy_eV_per_atom": -0.048, "structure_is_from": "the Materials Project"}], "energy_above_that_mixture_meV_per_atom": 29}, "notes_on_the_results": {"notes": ["Through its 6 F, Li shares edges with 2 Li, and corners with 4 Cu and 4 Zn. Through its 6 F, Cu shares edges with 2 Zn, and corners with 8 Li. Through its 6 F, Zn shares edges with 2 Cu, and corners with 8 Li.", "The magnetic order is undecided, since the lowest states are too close to rank with confidence.", "Its Fermi level lies about 0.4 eV below a gap of about 0.9 eV, with 1 hole between them for every 12 atoms."]}, "run_times": {"relaxation_and_ground_state": ["The learned potential PET-MAD, first guess at the structure, which DFT may not use (12 atoms): 14 s on 4 vCPUs (Intel Xeon).", "r²SCAN single point, 5 runs (12 atoms): from 5 s (216 k-points, light settings) to 18 s (240 k-points, spin-polarised, light settings) on 4 vCPUs, summing to 52 s.", "r²SCAN single point, 8 runs (spin-polarised): from 5 s (24 atoms, 128 k-points, light settings) to 18 s (24 atoms, 384 k-points) on 16 vCPUs, summing to 92 s.", "r²SCAN relaxation, 2 runs (12 atoms, spin-polarised): 10 s (768 k-points, 4 steps) and 12 s (300 k-points, 8 steps) on 16 vCPUs (AMD EPYC).", "r²SCAN single point with band energies, 3 runs (12 atoms, 768 k-points, spin-polarised): from 8 s (bands at 22 k-points) to 22 s (bands at 310 k-points) on 16 vCPUs, summing to 41 s.", "Together these used 46 vCPU-minutes."]}}